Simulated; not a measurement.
{"series": "recombinative desorption, as the cover of the other sites changes (reaction: H* + Br* → HBr(g); crystal: Si; face: (001)-2×1; at neighbouring atoms of two dimers in one row (Si–H and Ge–Br))", "what_changes": "the cover of the other sites", "about": "These values are gathered from the members' own records, and the series may have further members that aren't given here. A pair of members is compared in the methods that have both. The methods disagree on it if two put it in opposite orders, each by more than any stated margin, and it's otherwise too close to tell if one is within that margin. Signs are counted likewise. A percentage is null where the mean size is within the margin. Agreement between methods doesn't show that they're right.", "quantities": [{"quantity": "the reaction energy, in eV", "methods_and_checks": ["Plane-wave PAW DFT on slabs in the DFT code, with no zero-point terms. A learned potential proposed the structures, r²SCAN+rVV10 converged them, and any other method is a single point on those. This sort of step missed our check against measurements. Against 6 measured barriers to the desorption of H₂ from Si, Ge and diamond, and of HCl and HBr from Ge, with zero-point terms added and the lowest of our mechanisms for each, r²SCAN+rVV10 was off by 0.33 eV on average (15% of their mean size), and too high in 4. On the same structures the error was 0.34 eV (15%) in HSE06-D3(BJ), 0.43 eV (19%) in rev-vdW-DF2, 0.49 eV (21%) in RPBE. Of 8 differences over 0.3 eV between those cases, r²SCAN+rVV10 had the right sign in 8, and was off by 0.63 eV (39%) on average. Most of the references rest on desorption peaks with an assumed prefactor, and are uncertain by about 15%. The largest misses, on diamond, are each for one mechanism. RPBE has no dispersion term, so can put a state that dispersion binds, as it does a large adsorbed molecule, far too high. The methods' agreement is therefore also counted without it."], "members": [{"member": "H", "r²SCAN+rVV10": 2.87, "HSE06-D3(BJ)": 2.93, "rev-vdW-DF2": 2.77, "RPBE": 2.41}, {"member": "none", "note": "Its own record lists a doubt.", "r²SCAN+rVV10": 2.35, "HSE06-D3(BJ)": 2.28, "rev-vdW-DF2": 1.88, "RPBE": 1.54}], "agreement": {"margin": 0.03, "all methods but RPBE": {"on_each_member's_sign": {"agree": 2, "disagree": 0}, "on_each_pair's_order": {"agree": 1, "disagree": 0}}, "all methods": {"on_each_member's_sign": {"agree": 2, "disagree": 0}, "on_each_pair's_order": {"agree": 1, "disagree": 0}}, "HSE06-D3(BJ) against r²SCAN+rVV10": {"on_each_member's_sign": {"agree": 2, "disagree": 0}, "on_each_pair's_order": {"agree": 1, "disagree": 0}, "mean_difference": -0.005, "mean_absolute_difference_as_percent_of_the_mean_size": 2.5, "mean_absolute_difference_in_changes_between_members_as_percent_of_their_mean_size": 25.0}, "rev-vdW-DF2 against r²SCAN+rVV10": {"on_each_member's_sign": {"agree": 2, "disagree": 0}, "on_each_pair's_order": {"agree": 1, "disagree": 0}, "mean_difference": -0.285, "mean_absolute_difference_as_percent_of_the_mean_size": 10.9, "mean_absolute_difference_in_changes_between_members_as_percent_of_their_mean_size": 71.2}, "RPBE against r²SCAN+rVV10": {"on_each_member's_sign": {"agree": 2, "disagree": 0}, "on_each_pair's_order": {"agree": 1, "disagree": 0}, "mean_difference": -0.635, "mean_absolute_difference_as_percent_of_the_mean_size": 24.3, "mean_absolute_difference_in_changes_between_members_as_percent_of_their_mean_size": 67.3}}}]}